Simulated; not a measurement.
{"formula": "Y3Co4", "space_group": "Immm", "property": "magnetic ground state among collinear orders", "method": {"name": "r²SCAN", "program": "dft", "known_error": "On metals of V to Ni other than oxides and halides in our tests, it told rightly whether a magnet has a net moment or is an antiferromagnet in 82 of 96, made strong magnets' net moments 14% too large on average, and gave moments to 13 of 22 that have no magnetic order. Its competing phases and elements may have used any of our builds. Put on one zero, their energies agreed within 0.13 meV per atom in nine of ten, but about one magnetic run in fifty ended in another state."}, "notes": ["The moments are spins alone, and a site's is that within a sphere whose radius is about 0.4 of its atom's shortest bond.", "A label such as Y2 counts that element's sites, in the structure's order.", "r²SCAN puts the magnetic metals Cr, Fe and Co too low in energy beside many of their compounds, so one that has been made can seem unstable, most of all where that element is among its competing phases.", "Plain r²SCAN's moments in the antiferromagnetic metals that we tested were about right where the measured ones are large, but 1 to 2 μB too high where those are about 2 μB or less. Plain r²SCAN also gives moments, small or large, to many metals that have no magnetic order."], "caution": "Some of these results are doubtful; see the notes after them.", "values": {"magnetic_order": "antiferromagnetic", "kind_of_order_is_decided_in_this_method": true, "net_moment_μB_per_formula_unit": 0.0, "site_moments_μB": {"Y2": [0.08, -0.08], "Co1": [1.54, -1.54], "Co2": [1.51, -1.51]}, "list_of_orders": [{"order": "the ground state's order (spins opposed in none of the Co1–Co1 pairs at 2.23 Å, all at 4.20 Å and half of the Co2–Co2 pairs at 4.84 Å)", "energy_meV_per_magnetic_atom": -37}, {"order": "spins opposed in none of the Co1–Co1 pairs at 2.23 Å, none at 4.20 Å and all of the Co2–Co2 pairs at 4.84 Å", "energy_meV_per_magnetic_atom": -16.9}, {"order": "parallel spins", "energy_meV_per_magnetic_atom": 0}]}, "structure": {"cell": {"a": 3.91, "b": 4.113, "c": 16.833}, "sites": [["Y", "2a", 0, 0, 0], ["Y", "4j", 0.5, 0, 0.1864], ["Co", "4i", 0, 0, 0.4327], ["Co", "4j", 0.5, 0, 0.3679]], "relaxed_in": "r²SCAN", "starting_structure": "a calculated one from the Alexandria database"}, "ground_state": {"method": "r²SCAN", "program": "dft", "energy_above_hull_meV_per_atom": 22}, "notes_on_the_results": {"notes": ["By their coarse meshes of k-points, the list's energies can be several meV off.", "Spins are parallel out to 3.91 Å, and opposed in all of the Co1–Co1 pairs at 4.11 Å and in all of the Co2–Co2 pairs at 4.11 Å.", "This is the lowest state found from 23 collinear starts. The list's distances and energies, per Co, are from rougher runs with fewer k-points, on the structure relaxed from parallel spins. With the two compared states relaxed and with the full k-points, this state lies 49 meV per Co below parallel spins. The list leaves out further states, from +23 up.", "In its magnetic order, a distortion strains the crystal by up to 0.2% and shifts atoms by up to 0.03 Å, which is averaged out in the structure that is given."]}}